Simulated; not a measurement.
{"formula": "SrCa3Pd2", "space_group": "C2/m", "property": "Bader charges", "method": {"name": "r²SCAN+rVV10, with Bader's analysis of the density", "program": "our DFT code", "known_error": "In our tests on over 100 crystals, our DFT code's and VASP's mean charges of an element differed by 0.01 e in the median, and by about 0.3 e at most, in perchlorates, where our DFT code's match a calculation with all the electrons."}, "notes": ["Sites are numbered by element in the order of the structure's list, and are given only where an element's atoms differ by 0.05 e or more.", "A Bader charge is not an oxidation state: in a salt it's usually smaller, and in an alloy it also counts how the atoms share the space.", "Our own script averages the atoms' charges, and gives any maximum of the density on a bond between two like atoms of a non-metal or metalloid to those atoms.", "Electrons between the atoms, as in an electride, count as an atom's unless the density has a maximum there."], "values": {"mean_charges_e": {"Sr": 1.15, "Ca": 0.83, "Pd": -1.82}, "charges_of_unlike_sites_e": {"Ca1": 1.19, "Ca2": 0.57, "Ca3": 0.75, "Pd1": -1.88, "Pd2": -1.77}, "mean_basin_volumes_Å3": {"Sr": 25.1, "Ca": 28.6, "Pd": 39.5}}, "structure": {"cell": {"a": 17.139, "b": 4.345, "c": 12.169, "beta": 123.11}, "sites": [["Sr", "4i", 0.1519, 0, 0.2418], ["Ca", "4i", 0.1628, 0, 0.7523], ["Ca", "4i", 0.4046, 0, 0.0609], ["Ca", "4i", 0.4052, 0, 0.5474], ["Pd", "4i", 0.2298, 0, 0.0544], ["Pd", "4i", 0.2295, 0, 0.5554]], "relaxed_in": "r²SCAN+rVV10", "starting_structure": "a calculated one from the Alexandria database"}, "ground_state": {"method": "r²SCAN+rVV10", "program": "our DFT code", "energy_above_hull_meV_per_atom": 41, "magnetic_order": "none"}, "run_times": {"this_property": ["Our DFT code, r²SCAN+rVV10 single point with Bader charges (12 atoms, 240 k-points): 19 s on 16 vCPUs (AMD EPYC)."]}}